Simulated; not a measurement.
{"formula": "Na2Pt3Ga", "space_group": "R-3m", "property": "relaxed structure and formation energy", "method": {"name": "r²SCAN", "program": "our DFT code", "known_error": "On alloys and other crystals with few anions or none in our tests, it missed measured formation enthalpies by 0.05 eV per atom and volumes by 1.5% on average. Its competing phases and elements may have used any of our builds. Put on one zero, their energies agreed within 0.13 meV per atom in nine of ten, but about one magnetic run in fifty ended in another state."}, "notes": ["A learned potential took the relaxation's first steps, and DFT finished it. No distortion of lower symmetry was looked for, except any that an order of spins or orbitals brings, so the crystal may be unstable against one.", "The values with spin–orbit coupling rest on a further run, with no atom moved. All the others leave it out. In our tests on six compounds, our DFT code and VASP differed by 0.01 eV per atom on average in the coupling's effect on the formation energy.", "The hull is built from a list of measured and predicted phases of these elements, in the same method. Most of those were relaxed by a learned potential and then loosely by DFT, which in a few left the potential's cell as it was.", "In our tests the cohesive energies of 22 transition metals missed by 0.4 eV per atom on average, and a compound carries its elements' errors in proportion.", "The states at the Fermi level are averaged over about 0.1 eV.", "The formation energy is relative to bcc Na, fcc Pt and α-Ga.", "Our list of phases has no other structure of this formula, so none was compared."], "structure": {"cell": {"a": 5.449, "c": 12.147}, "sites": [["Na", "6c", 0, 0, 0.3793], ["Pt", "9d", 0.5, 0, 0.5], ["Ga", "3a", 0, 0, 0]], "relaxed_in": "r²SCAN", "before_relaxation": {"source": "a calculated one from the Open Quantum Materials Database", "space_group": "R-3m", "cell": {"a": 5.499, "c": 12.326}, "sites": [["Na", "6c", 0, 0, 0.3792], ["Pt", "9d", 0.5, 0, 0.5], ["Ga", "3a", 0, 0, 0]]}}, "values": {"formation_energy_eV_per_atom": -0.567, "energy_above_hull_meV_per_atom": 0, "cohesive_energy_eV_per_atom": 4.24, "band_gap_eV": 0.0, "states_at_fermi_level_per_eV_per_atom": 0.34, "unenhanced_sommerfeld_coefficient_mJ_per_K2_per_mol_of_atoms": 0.81, "density_g_per_cm3": 11.18, "volume_Å3_per_atom": 17.35, "magnetic_order": "none", "formation_energy_with_spin_orbit_eV_per_atom": -0.534, "band_gap_with_spin_orbit_eV": 0.0, "states_at_fermi_level_with_spin_orbit_per_eV_per_atom": 0.37, "dimensions_of_bonding": 3, "is_polar": false, "nearest_neighbours_Å": {"Pt–Ga": 2.56, "Na–Na": 2.93}, "neighbours": {"Na": "4 Na (1 at 2.93 and 3 at 3.34 Å), 9 Pt (3 at 3.02 and 6 at 3.09 Å) and 3 Ga at 3.20 Å", "Pt": "2 Ga at 2.56 Å, 4 Pt at 2.72 Å and 6 Na (2 at 3.02 and 4 at 3.09 Å) [icosahedron]", "Ga": "6 Pt at 2.56 Å and 6 Na at 3.20 Å [icosahedron]"}, "lowest_mixture_of_other_formulas": [{"formula": "NaPt2", "space_group": "Fd-3m", "share_of_atoms": 0.5, "formation_energy_eV_per_atom": -0.438, "structure_is_from": "the Materials Project"}, {"formula": "NaPtGa", "space_group": "Pnma", "share_of_atoms": 0.5, "formation_energy_eV_per_atom": -0.571, "structure_is_from": "OQMD"}], "energy_above_that_mixture_meV_per_atom": -63}, "notes_on_the_results": {"notes": ["The relaxed crystal is itself among the listed phases, one from OQMD.", "No lower state came from starting with parallel spins."]}, "run_times": {"relaxation_and_ground_state": ["The learned potential PET-MAD, first guess at the structure, which DFT may not use (6 atoms): 21 s on 4 vCPUs (AMD EPYC).", "Our DFT code, r²SCAN single point, 5 runs (6 atoms): from 4 s (7×7×7 k-mesh, light settings) to 18 s (7×7×7 k-mesh, spin-polarised, light settings) on 4 vCPUs (Intel Xeon), summing to 48 s.", "Our DFT code, r²SCAN relaxation (6 atoms, 500 k-points, 5 steps): 23 s on 4 vCPUs (Intel Xeon Platinum 8175M).", "Our DFT code, r²SCAN single point with band energies (6 atoms, 484 k-points, bands at 247 k-points): 21 s on 4 vCPUs (Intel Xeon 6975P-C).", "Our DFT code, r²SCAN single point with density of states (6 atoms, 243 k-points, 1,944-point k-mesh for the density of states): 12 s on 4 vCPUs (Intel Xeon 6975P-C).", "Our DFT code, r²SCAN+SOC single point with density of states (6 atoms, 243 k-points, 1,944-point k-mesh for the density of states): 38 s on 4 vCPUs (Intel Xeon Platinum 8488C).", "Together these used 11 vCPU-minutes."]}}